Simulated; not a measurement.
{"formula": "TlEuI3", "space_group": "Cmcm", "property": "relaxed structure and formation energy", "method": {"name": "r²SCAN+rVV10", "program": "our DFT code"}, "notes": ["A learned potential took the relaxation's first steps, and DFT finished it. No distortion of lower symmetry was looked for, except any that an order of spins or orbitals brings, so the crystal may be unstable against one.", "The values with spin–orbit coupling rest on a further run, with no atom moved and the spins started along c. All the others leave it out. In our tests on six compounds, our DFT code and VASP differed by 0.01 eV per atom on average in the coupling's effect on the formation energy.", "The hull is built from a list of measured and predicted phases of these elements, in the same method. Most of those were relaxed by a learned potential and then loosely by DFT, which in a few left the potential's cell as it was.", "Without spin–orbit coupling, which lowers free atoms of Tl, Pb, Bi and Po, the cohesive energy is too high.", "A label such as I1 counts that element's sites, in the structure's order.", "Our list of phases has no other structure of this formula, so none was compared.", "r²SCAN can make the volume of a compound of divalent Eu 5% too small.", "Its two gaps alone don't show whether spin–orbit coupling has inverted the bands.", "With spin–orbit coupling a gap in r²SCAN+rVV10 is usually too narrow, unless the bands are inverted, so it needn't be nearer the real one than the gap without.", "r²SCAN+rVV10 can choose the wrong magnetic order, or give one to a crystal that really has none."], "caution": "Some of these results are doubtful; see the notes after them.", "values": {"formation_energy_eV_per_atom": -1.405, "energy_above_hull_meV_per_atom": 0, "cohesive_energy_eV_per_atom": 3.23, "band_gap_eV": 0.91, "gap_is_direct": true, "least_direct_gap_eV": 0.91, "density_g_per_cm3": 5.95, "volume_Å3_per_atom": 41.17, "magnetic_order": "ferromagnetic", "kind_of_order_is_decided_in_this_method": false, "net_moment_μB_per_formula_unit": 7.0, "formation_energy_with_spin_orbit_eV_per_atom": -1.355, "band_gap_with_spin_orbit_eV": 0.52, "dimensions_of_bonding": 3, "is_polar": false, "nearest_neighbours_Å": {"Eu–I": 3.19, "Tl–I": 3.44}, "neighbours": {"Tl": "8 I (2 at 3.44, 4 at 3.62 and 2 at 3.99 Å)", "Eu": "6 I (2 at 3.19 and 4 at 3.23 Å) [EuI₆ octahedron]", "I1": "2 Eu at 3.19 Å and 2 Tl at 3.44 Å", "I2": "2 Eu at 3.23 Å (92° apart) and 3 Tl (2 at 3.62 and 1 at 3.99 Å)"}, "lowest_mixture_of_other_formulas": [{"formula": "EuI2", "space_group": "Pnma", "share_of_atoms": 0.6, "formation_energy_eV_per_atom": -1.856, "structure_is_from": "the Materials Project"}, {"formula": "TlI", "space_group": "Cmcm", "share_of_atoms": 0.4, "formation_energy_eV_per_atom": -0.724, "structure_is_from": "the Materials Project"}], "energy_above_that_mixture_meV_per_atom": -1}, "structure": {"cell": {"a": 4.643, "b": 15.025, "c": 11.804}, "sites": [["Tl", "4c", 0, 0.2499, 0.25], ["Eu", "4a", 0, 0, 0], ["I", "4c", 0, 0.919, 0.25], ["I", "8f", 0, 0.3578, 0.5593]], "relaxed_in": "r²SCAN+rVV10", "before_relaxation": {"source": "a calculated one, made by putting other elements into a structure from the Materials Project or the Crystallography Open Database and relaxing it with the learned potential PET-OMat", "space_group": "Cmcm", "cell": {"a": 4.702, "b": 15.598, "c": 12.021}, "sites": [["Tl", "4c", 0, 0.254, 0.25], ["Eu", "4a", 0, 0, 0], ["I", "4c", 0, 0.918, 0.25], ["I", "8f", 0, 0.362, 0.5602]]}}, "notes_on_the_results": {"notes": ["Through its 8 I, Tl shares faces with 2 Tl, edges with 4 Tl and 6 Eu, and corners with 4 Eu. Through its 6 I, Eu shares edges with 6 Tl and 2 Eu, and corners with 4 Tl and 2 Eu (Eu–I–Eu 135°).", "The formation energy is relative to hcp Tl, distorted bcc Eu (antiferromagnetic in r²SCAN+rVV10) and solid I₂.", "The magnetic order is undecided, since the lowest states are too close to rank with confidence.", "The gap depends on the order: in r²SCAN+rVV10 and on the same k-points, another state, with opposed spins and no net moment, has a gap that is 0.10 eV wider.", "The band gap is direct, at the zone-boundary point k = (0, 1, 0). Both edges of the gap belong to the majority spin. The valence bands are as high at Γ, to within 0.01 eV. r²SCAN puts europium's filled 4f states too high, so the real gap may be much wider than r²SCAN's. Here k is in the reciprocal axes of the conventional cell."], "on_the_method": {"known_error": "On compounds with a large volume per atom in our tests, it missed measured formation enthalpies by 0.06 eV per atom and volumes by 1.7% on average. Its competing phases and elements may have used any of our builds. Put on one zero, their energies agreed within 0.13 meV per atom in nine of ten, but about one magnetic run in fifty ended in another state."}}, "run_times": {"relaxation_and_ground_state": ["Our DFT code, r²SCAN+rVV10 single point, 9 runs (spin-polarised): from 16 s (10 atoms, 30 k-points, light settings) to 29 s (10 atoms, 48 k-points, light settings) on 4 vCPUs, summing to 3.6 min.", "Our DFT code, r²SCAN+rVV10 single point, 6 runs (spin-polarised, light settings): from 12 s (20 atoms, 24 k-points) to 42 s (40 atoms, 16 k-points) on 16 vCPUs, summing to 1.9 min.", "Our DFT code, r²SCAN+rVV10 relaxation, 5 runs (spin-polarised): from 19 s (10 atoms, 24 k-points, 6 steps) to 29 s (10 atoms, 81 k-points, 4 steps) on 16 vCPUs, summing to 2.0 min.", "Our DFT code, r²SCAN+rVV10 single point with band energies, 3 runs (10 atoms, spin-polarised): from 25 s (96 k-points, bands at 9 k-points) to 46 s (96 k-points, bands at 82 k-points) on 16 vCPUs (Intel Xeon), summing to 1.8 min.", "Our DFT code, r²SCAN+rVV10+SOC single point with band energies, 2 runs (10 atoms, 48 k-points): 36 s (bands at 10 k-points) and 47 s (with a search for the band edges over many further k-points) on 16 vCPUs (Intel Xeon).", "Together these used 2.1 vCPU-hours."]}}